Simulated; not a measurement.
{"formula": "CuRh2S4", "space_group": "Fd-3m", "property": "relaxed structure and ground state", "method": {"name": "B3LYP", "program": "dft", "in_general": "The crystal is relaxed with density functional theory in a plane-wave PAW code, using B3LYP, a hybrid functional that was fitted to molecules, with a fifth of exact exchange, with spin. DFT starts from a learned potential's guess (PET-MAD or PET-OMat) where that lies near the starting structure, and from the starting structure too where the guess goes far. A few collinear magnetic orders are tried wherever a moment survives, and the relaxation keeps the starting symmetry unless such an order lowers it. All this is at 0 K, for perfectly ordered crystals, without zero-point energy, spin–orbit coupling, a Hubbard U or long-range dispersion forces. Here r²SCAN relaxes each crystal first and searches its magnetic orders. B3LYP then relaxes it again on a coarser k-mesh, and its energy is corrected to the usual mesh by the change that r²SCAN shows between the two. In HSE06, where we tested it, that leaves an error of about 2 meV per atom in an insulator, and up to 20 in a metal. Where both functionals give a crystal no moments and a gap of over 0.15 eV, and r²SCAN shows that the coarser mesh displaces its structure, that is corrected in the same way."}, "notes": ["B3LYP began from r²SCAN's result, and ran on a coarser k-mesh. Its energy is corrected to the usual mesh by the change that r²SCAN shows between the two, which in a metal leaves it uncertain by 5 to 20 meV per atom."], "values": {"volume_Å3_per_atom": 17.74, "density_g_per_cm3": 5.32, "formation_energy_eV_per_atom": -0.578, "band_gap_eV": 0.0, "magnetic_order": "none"}, "structure": {"origin_choice": 2, "cell": {"a": 9.978}, "sites": [["Cu", "8a", 0.125, 0.125, 0.125], ["Rh", "16d", 0.5, 0.5, 0.5], ["S", "32e", 0.2605, 0.2605, 0.2605]], "relaxed_in": "B3LYP", "starting_structure": "a measured one from the Crystallography Open Database", "before_relaxation": {"space_group": "Fd-3m", "origin_choice": 2, "cell": {"a": 9.791}, "sites": [["Cu", "8a", 0.125, 0.125, 0.125], ["Rh", "16d", 0.5, 0.5, 0.5], ["S", "32e", 0.259, 0.259, 0.259]]}}, "measured": ["Measured at an unlisted temperature: a = 9.791 Å (Riedel et al., Journal of Solid State Chemistry, 1981; COD 9012150). The relaxed volume is 5.8% larger. In the measured cell, the relaxed fractional coordinates put every atom within 0.03 Å of its measured place."], "notes_on_the_results": {"notes": ["Relaxed CuRh₂S₄: space group Fd-3m, 14 atoms in the primitive cell, 17.74 Å³ per atom, 5.32 g/cm³", "Neighbours: Cu has 4 S at 2.34 Å [CuS₄ tetrahedron]. Rh has 6 S at 2.39 Å [RhS₆ octahedron, angles 85 to 95°]. S has 1 Cu at 2.34 Å and 3 Rh at 2.39 Å. The shortest Rh–Rh distance is 3.53 Å.", "Formation energy: −0.578 eV per atom, from fcc Cu (space group Fm-3m), fcc Rh (space group Fm-3m) and orthorhombic S₈ (space group Fddd).", "Magnetism: no moments. No lower state with moments came from a search in r²SCAN, or from a start with high spins in B3LYP.", "r²SCAN had relaxed the crystal to 16.83 Å³ per atom.", "Band gap (B3LYP): none, so it is a metal."]}, "run_times": {"this_calculation": ["r²SCAN single point, 9 runs (14 atoms): from 4 s (5×5×5 k-mesh, light settings) to 17 s (5×5×5 k-mesh, spin-polarised, light settings) on 4 vCPUs, summing to 95 s.", "r²SCAN single point, 2 runs (spin-polarised, light settings): 7 s (14 atoms, 5×5×5 k-mesh) and 16 s (28 atoms, 108 k-points) on 16 vCPUs (Intel Xeon).", "r²SCAN single point (28 atoms, 108 k-points, spin-polarised, light settings): 3 s on one H100 GPU.", "r²SCAN relaxation (14 atoms, 6×6×6 k-mesh, 4 steps): 22 s on 4 vCPUs (Intel Xeon Platinum 8259CL).", "B3LYP single point, 4 runs (14 atoms, 4×4×4 k-mesh): from 35 s to 2.5 min (spin-polarised) on 16 vCPUs, summing to 6.2 min.", "PBEsol+U single point (14 atoms, 16 k-points, spin-polarised): 7 s on 4 vCPUs (Intel Xeon Platinum 8124M).", "B3LYP relaxation (14 atoms, 4×4×4 k-mesh, 5 steps): 4.2 min on 16 vCPUs (Intel Xeon).", "Together these used 3.0 vCPU-hours and 3 s of an H100."]}}